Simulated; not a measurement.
{"series": "Core levels after adsorption of the hydrides of group 16 on bare W(110)", "what_changes": "the element", "about": "These values are gathered from the members' own records, and the series may have further members that aren't given here. A pair of members is compared in the methods that have both. The methods disagree on it if two put it in opposite orders, each by more than any stated margin, and it's otherwise too close to tell if one is within that margin. Signs are counted likewise. A percentage is null where the mean size is within the margin. Agreement between methods doesn't show that they're right.", "quantities": [{"quantity": "shift of the named atom's line from the free molecule's, in eV", "methods_and_checks": ["Plane-wave PAW DFT in VASP 6.6.1, as the difference of total energies with and without a core hole, corrected on a surface for the hole's periodic images. Each functional takes the same structure, which r²SCAN+rVV10 in our DFT code relaxed, mostly from a learned potential's proposal. Each element's binding energies are tied to one measured line, so the functionals' agreement on their size shows little, and it's their changes between members that test them. The runs have a frozen core, and on our test molecules r²SCAN's 2p shifts of Al, Si, P and S were on average 6 to 7% larger than all-electron PySCF's, by up to 0.6 eV, and some metals' were off by as large a share or more. A small shift whose initial- and final-state parts nearly cancel can be off by a larger one. A member with unlike atoms of an element gives the sort that its note names. Unless the quantity names an element, that atom can be of another element from one member to the next, as the one that binds comes first. Outside metals each face has its own zero, its vacuum level, so a change of binding energy between faces includes that of their potentials, and spectra wouldn't show it as it stands. Members can differ in their site and coverage, and their own records have the known errors."], "members": [{"member": "H2O", "note": "1s of O in H2O, bonded to 2 H, and to W of the surface; counted from free H2O's O bonded to 2 H; its sort is unchecked against measurements", "r²SCAN": -1.25, "RPBE": -1.56, "PBEsol": -1.31}, {"member": "H2S", "note": "2p3/2 of S in H2S, bonded to 2 H, and to 2 W of the surface; counted from free H2S's S bonded to 2 H; its sort is unchecked against measurements", "r²SCAN": -0.97, "RPBE": -1.26, "PBEsol": -1.03}], "agreement": {"margin": 0.1, "all methods": {"on_each_member's_sign": {"agree": 2, "disagree": 0}, "on_each_pair's_order": {"agree": 1, "disagree": 0}}, "RPBE against r²SCAN": {"on_each_member's_sign": {"agree": 2, "disagree": 0}, "on_each_pair's_order": {"agree": 1, "disagree": 0}, "mean_difference": -0.3, "mean_absolute_difference_as_percent_of_the_mean_size": 27.0, "mean_absolute_difference_in_changes_between_members_as_percent_of_their_mean_size": 7.1}, "PBEsol against r²SCAN": {"on_each_member's_sign": {"agree": 2, "disagree": 0}, "on_each_pair's_order": {"agree": 1, "disagree": 0}, "mean_difference": -0.06, "mean_absolute_difference_as_percent_of_the_mean_size": 5.4, "mean_absolute_difference_in_changes_between_members_as_percent_of_their_mean_size": 0.0}}}, {"quantity": "shift from the substrate's own line, of a surface atom that the species has changed, in eV", "methods_and_checks": ["Plane-wave PAW DFT in VASP 6.6.1, as the difference of total energies with and without a core hole, corrected on a surface for the hole's periodic images. Each functional takes the same structure, which r²SCAN+rVV10 in our DFT code relaxed, mostly from a learned potential's proposal. Each element's binding energies are tied to one measured line, so the functionals' agreement on their size shows little, and it's their changes between members that test them. The runs have a frozen core, and on our test molecules r²SCAN's 2p shifts of Al, Si, P and S were on average 6 to 7% larger than all-electron PySCF's, by up to 0.6 eV, and some metals' were off by as large a share or more. A small shift whose initial- and final-state parts nearly cancel can be off by a larger one. A member with unlike atoms of an element gives the sort that its note names. Unless the quantity names an element, that atom can be of another element from one member to the next, as the one that binds comes first. Outside metals each face has its own zero, its vacuum level, so a change of binding energy between faces includes that of their potentials, and spectra wouldn't show it as it stands. Members can differ in their site and coverage, and their own records have the known errors."], "members": [{"member": "H2O", "note": "4f7/2 of surface W bonded to 10 W, and to O of the species; its sort is unchecked against measurements", "r²SCAN": 0.01, "RPBE": 0.0, "PBEsol": 0.01}, {"member": "H2S", "note": "4f7/2 of surface W bonded to 10 W, and to S of the species; its sort is unchecked against measurements", "r²SCAN": -0.19, "RPBE": -0.19, "PBEsol": -0.18}], "agreement": {"margin": 0.1, "all methods": {"on_each_member's_sign": {"agree": 1, "disagree": 0, "too_close_to_tell": 1}, "on_each_pair's_order": {"agree": 1, "disagree": 0}}, "RPBE against r²SCAN": {"on_each_member's_sign": {"agree": 1, "disagree": 0, "too_close_to_tell": 1}, "on_each_pair's_order": {"agree": 1, "disagree": 0}, "mean_difference": -0.005, "mean_absolute_difference_as_percent_of_the_mean_size": null, "mean_absolute_difference_in_changes_between_members_as_percent_of_their_mean_size": 5.0}, "PBEsol against r²SCAN": {"on_each_member's_sign": {"agree": 1, "disagree": 0, "too_close_to_tell": 1}, "on_each_pair's_order": {"agree": 1, "disagree": 0}, "mean_difference": 0.005, "mean_absolute_difference_as_percent_of_the_mean_size": null, "mean_absolute_difference_in_changes_between_members_as_percent_of_their_mean_size": 5.0}}}]}